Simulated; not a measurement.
{"material": "ScSb on InGaAs₂(110)", "family": "metallic compounds on III–V and II–VI semiconductors", "design": {"semiconductor": "InGaAs2", "face": "(110)", "contact": "ScSb"}, "name": "ScSb on InGaAs₂(110)", "semiconductor": "InGaAs2", "semiconductor_face": "(110)", "contact": "ScSb", "contact_structure": "relaxed from COD 1527139", "contact_space_group": "Fm-3m", "spin": "none, so any magnetic order is left out", "terminating_element": null, "segregated_element": null, "method": "Periodic cells of alternating semiconductor and contact, each with two interfaces and its own orientation of the contact, which takes the strain. The learned potential PET-MAD chose each cell's endings and arrangement. Our DFT code then relaxed all but the semiconductor's middle in r²SCAN (PAW, 480 eV). A barrier joins r²SCAN's Fermi level to the bulk's HSE06 band edges through the electrostatic potential in that middle, with spin–orbit coupling in the valence edge. It and the interface energy are means of the cell's two interfaces. The interface energy is against the bulk semiconductor and the strained contact, whose strain energy is the learned potential's, at the chemical potentials given, which are in the middle of any range that is left free, and against the pure element for any added atoms. That with no reservoir has each cell at the potentials that favour it least, of those that the two crystals allow with the difference between the two mixed elements held as given. A relaxation has settled once its forces are under 0.12 eV/Å and the next step promises under 0.03 eV, or once they are under 0.35 eV/Å and two steps have gained under 0.03 eV.", "check_against_measurements": {"summary": "This method failed its comparison with measurements on such contacts. Against 47 published barriers of cleanly laid contacts on III–V crystals, nearly all pure metals and two on an antimony-covered face, it was 0.30 eV off (root mean square), and 0.19 eV too low on average. The difference between two contacts on one crystal was 0.22 eV off, which is worse than the 0.17 eV of predicting none, though the difference between two semiconductors under one metal did beat that. These compounds, the ordered alloys and interface energies are unchecked. So these values are this method's, and aren't known to be a real contact's.", "properties": {}}, "notes": ["arsenic's chemical potential is against its layers as r²SCAN relaxed them, which lie much further apart than in grey arsenic", "every interface is clean and at 0 K; the search lets the outer 3 to 4 Å of each crystal mix, which for a reactive metal can take up most or all of the contact, as that may be only 11 Å thick", "the search is short and can miss the lowest arrangement, and the barriers have no image lowering or band bending", "the k-mesh is shifted to leave out the zone's centre, so states at a band's very edge aren't sampled; a negative barrier means that the Fermi level lies in the band, and its size is rough", "VASP supplied the band edges' small steps from the k-mesh to the true extrema, and the spin–orbit shift", "the two mixed elements' chemical potentials differ as the energies of formation of InAs and GaAs do, or as nearly as the contact allows", "InGaAs₂ is an ordered crystal, which stands for the alloy with equal parts"], "caution": "Some of these results are doubtful; see the notes after them.", "electron_barrier_eV": -0.22, "hole_barrier_eV": 0.74, "hse06_band_gap_eV": 0.52, "interface_energy_J_per_m2": 0.21, "interface_energy_with_no_reservoir_J_per_m2": 1.04, "values_are": "means over the cells", "cells_without_a_result": 0, "barrier_standard_error_eV": 0.18, "barrier_standard_error_is": "from these cells' scatter", "chemical_potentials_against_the_elements_eV": {"In": -0.36, "Ga": -0.49, "As": -0.36, "Sc": -1.14, "Sb": -1.14}, "cells": [{"contact_face": "(110)", "contact_strains_percent": [0.6, -0.1], "area_angstrom2": 49.2, "formula": "As24Ga10In12Sb10Sc14", "electron_barrier_eV": -0.41, "hole_barrier_eV": 0.92, "interface_energy_J_per_m2": 0.06, "rough_electron_barriers_at_the_semiconductors_upper_and_lower_faces_from_the_field_in_its_middle_eV": [-0.64, -0.17], "k_mesh": [4, 4, 1], "largest_force_eV_per_angstrom": 0.048, "relaxation_settled": true, "thickest_mixed_layer_angstrom": 0.4, "contact_atoms": 24, "contact_atoms_over_3.6_angstrom_from_the_semiconductors": 14, "structure_from_the_learned_potential": {"lattice_angstrom": [[4.154, 5.92, 0.0], [-4.154, 5.92, 0.0], [-0.006, -4.163, 35.695]], "species": ["Sb", "Sb", "Sc", "Sc", "As", "As", "Sc", "Sc", "As", "As", "In", "In", "Ga", "Ga", "As", "As", "As", "In", "As", "In", "Ga", "As", "Ga", "As", "As", "In", "As", "In", "Ga", "As", "Ga", "As", "As", "In", "As", "In", "Ga", "As", "Ga", "As", "As", "As", "In", "In", "Ga", "Ga", "As", "As", "As", "As", "In", "In", "Sc", "Sc", "Sc", "Sc", "Sb", "Sb", "Sc", "Sc", "Sb", "Sb", "Sc", "Sc", "Sb", "Sb", "Sc", "Sc", "Sb", "Sb"], "cartesian_positions_angstrom": [[0.01, 10.851, -13.523], [0.006, 4.931, -13.523], [0.011, 1.976, -13.425], [0.015, 7.896, -13.425], [2.088, 7.816, -11.708], [-2.066, 7.827, -11.709], [-2.068, 5.118, -11.479], [2.086, 5.105, -11.484], [0.005, 4.672, -9.463], [0.006, 10.592, -9.463], [-2.073, 8.789, -9.29], [2.081, 8.788, -9.294], [0.004, 5.862, -7.303], [0.003, 11.783, -7.303], [-2.073, 7.23, -7.235], [2.081, 7.231, -7.236], [0.0, 10.478, -5.193], [-2.077, 8.88, -5.193], [0.0, 4.557, -5.193], [-2.077, 2.96, -5.193], [-4.154, 5.92, -3.116], [-2.077, 7.283, -3.116], [0.0, 5.92, -3.116], [2.077, 7.283, -3.116], [0.0, 10.478, -1.038], [-2.077, 8.88, -1.038], [0.0, 4.557, -1.038], [-2.077, 2.96, -1.038], [-4.154, 5.92, 1.038], [-2.077, 7.283, 1.038], [0.0, 5.92, 1.038], [2.077, 7.283, 1.038], [0.0, 10.478, 3.116], [-2.077, 8.88, 3.116], [0.0, 4.557, 3.116], [-2.077, 2.96, 3.116], [-4.154, 5.92, 5.193], [-2.077, 7.283, 5.193], [0.0, 5.92, 5.193], [2.077, 7.283, 5.193], [-0.001, 4.525, 7.225], [-0.001, 10.446, 7.225], [2.076, 8.852, 7.305], [-2.078, 8.852, 7.305], [-0.005, 11.848, 9.209], [-0.006, 5.928, 9.209], [-2.083, 7.303, 9.538], [2.072, 7.303, 9.538], [0.004, 10.04, 10.873], [0.004, 4.12, 10.873], [2.087, 8.61, 12.029], [-2.067, 8.61, 12.028], [-2.077, 5.67, 11.757], [2.077, 5.67, 11.756], [0.005, 3.909, 13.976], [0.005, 9.829, 13.976], [0.001, 0.897, 13.694], [0.001, 6.818, 13.694], [-2.07, 6.643, 15.928], [2.084, 6.643, 15.929], [-2.074, 9.624, 15.957], [-2.074, 3.704, 15.956], [0.007, 9.683, 18.061], [0.006, 3.763, 18.061], [-4.15, 6.721, 17.981], [0.004, 6.721, 17.981], [-2.07, 6.708, 20.082], [2.084, 6.708, 20.081], [-2.074, 9.668, 20.108], [-2.074, 3.748, 20.11]]}, "structure_relaxed_in_r2scan": {"lattice_angstrom": [[4.154, 5.92, 0.0], [-4.154, 5.92, 0.0], [-0.006, -4.158, 35.649]], "species": ["Sb", "Sb", "Sc", "Sc", "As", "As", "Sc", "Sc", "As", "As", "In", "In", "Ga", "Ga", "As", "As", "As", "In", "As", "In", "Ga", "As", "Ga", "As", "As", "In", "As", "In", "Ga", "As", "Ga", "As", "As", "In", "As", "In", "Ga", "As", "Ga", "As", "As", "As", "In", "In", "Ga", "Ga", "As", "As", "As", "As", "In", "In", "Sc", "Sc", "Sc", "Sc", "Sb", "Sb", "Sc", "Sc", "Sb", "Sb", "Sc", "Sc", "Sb", "Sb", "Sc", "Sc", "Sb", "Sb"], "cartesian_positions_angstrom": [[0.009, 10.87, -13.513], [0.008, 4.95, -13.513], [0.008, 2.005, -13.42], [0.01, 7.925, -13.42], [2.085, 7.827, -11.685], [-2.069, 7.83, -11.686], [-2.069, 5.118, -11.507], [2.085, 5.114, -11.508], [0.004, 4.649, -9.442], [0.005, 10.569, -9.442], [-2.073, 8.796, -9.279], [2.081, 8.796, -9.28], [0.003, 5.863, -7.316], [0.003, 11.783, -7.316], [-2.074, 7.23, -7.221], [2.08, 7.23, -7.222], [0.0, 10.478, -5.193], [-2.077, 8.88, -5.193], [0.0, 4.557, -5.193], [-2.077, 2.96, -5.193], [-4.154, 5.92, -3.116], [-2.077, 7.283, -3.116], [0.0, 5.92, -3.116], [2.077, 7.283, -3.116], [0.0, 10.478, -1.038], [-2.077, 8.88, -1.038], [0.0, 4.557, -1.038], [-2.077, 2.96, -1.038], [-4.154, 5.92, 1.038], [-2.077, 7.283, 1.038], [0.0, 5.92, 1.038], [2.077, 7.283, 1.038], [0.0, 10.478, 3.116], [-2.077, 8.88, 3.116], [0.0, 4.557, 3.116], [-2.077, 2.96, 3.116], [-4.154, 5.92, 5.193], [-2.077, 7.283, 5.193], [0.0, 5.92, 5.193], [2.077, 7.283, 5.193], [-0.002, 4.523, 7.201], [-0.002, 10.443, 7.201], [2.075, 8.848, 7.334], [-2.079, 8.848, 7.334], [-0.004, 11.831, 9.205], [-0.004, 5.911, 9.205], [-2.081, 7.29, 9.526], [2.074, 7.29, 9.525], [0.0, 10.06, 10.87], [0.0, 4.14, 10.87], [2.079, 8.604, 12.086], [-2.075, 8.604, 12.086], [-2.078, 5.665, 11.736], [2.076, 5.665, 11.736], [0.002, 3.951, 13.957], [0.002, 9.871, 13.957], [0.0, 0.918, 13.711], [0.0, 6.838, 13.711], [-2.076, 6.698, 15.923], [2.079, 6.698, 15.923], [-2.076, 9.669, 15.943], [-2.075, 3.749, 15.943], [0.002, 9.681, 18.036], [0.002, 3.761, 18.036], [-4.152, 6.72, 17.978], [0.001, 6.72, 17.978], [-2.076, 6.723, 20.058], [2.079, 6.723, 20.058], [-2.075, 9.68, 20.091], [-2.075, 3.76, 20.092]]}}, {"contact_face": "(110)", "contact_strains_percent": [0.6, -0.1], "area_angstrom2": 73.8, "formula": "As39Ga20In18Sb18Sc24", "electron_barrier_eV": -0.04, "hole_barrier_eV": 0.56, "interface_energy_J_per_m2": 0.36, "rough_electron_barriers_at_the_semiconductors_upper_and_lower_faces_from_the_field_in_its_middle_eV": [-0.24, 0.16], "k_mesh": [4, 4, 1], "largest_force_eV_per_angstrom": 0.072, "relaxation_settled": true, "thickest_mixed_layer_angstrom": 1.9, "contact_atoms": 42, "contact_atoms_over_3.6_angstrom_from_the_semiconductors": 25, "structure_from_the_learned_potential": {"lattice_angstrom": [[4.154, 5.92, 0.0], [-8.308, 5.92, 0.0], [-1.885, 4.463, 41.092]], "species": ["Sb", "Sb", "Sb", "Sc", "Sc", "Sc", "As", "Sc", "Sb", "As", "Sc", "Sc", "Ga", "Sc", "As", "As", "Ga", "In", "As", "As", "In", "In", "As", "Ga", "Ga", "Ga", "As", "As", "As", "In", "As", "In", "As", "In", "Ga", "As", "Ga", "As", "Ga", "As", "As", "In", "As", "In", "As", "In", "Ga", "As", "Ga", "As", "Ga", "As", "As", "In", "As", "In", "As", "In", "Ga", "As", "Ga", "As", "Ga", "As", "As", "As", "As", "In", "In", "In", "Ga", "Ga", "As", "Ga", "As", "As", "As", "As", "In", "In", "Ga", "In", "Ga", "Ga", "As", "As", "Sc", "Sc", "As", "Sc", "Sb", "Sc", "Sc", "As", "Sb", "Sc", "Sc", "Sb", "Sc", "Sb", "Sb", "Sc", "Sc", "Sc", "Sb", "Sb", "Sb", "Sc", "Sc", "Sc", "Sb", "Sb", "Sb", "Sc", "Sc", "Sc", "Sb", "Sb", "Sb"], "cartesian_positions_angstrom": [[-1.235, 7.109, -15.083], [-6.776, 5.155, -15.035], [0.176, 3.181, -15.056], [-5.362, 10.093, -15.042], [-2.564, 2.114, -15.009], [-4.048, 6.173, -14.927], [2.278, 6.124, -13.169], [-2.026, 8.983, -13.014], [-3.314, 4.061, -12.994], [-4.732, 8.025, -12.893], [-7.549, 7.168, -12.962], [-0.451, 5.226, -12.966], [-3.348, 6.193, -11.465], [2.715, 4.248, -11.468], [-1.146, 7.169, -11.231], [0.202, 3.288, -11.126], [-6.918, 5.088, -11.028], [-6.432, 7.51, -9.882], [-3.865, 4.795, -9.367], [-4.214, 10.134, -9.168], [-1.702, 8.899, -9.318], [-1.267, 3.877, -8.895], [2.078, 7.369, -7.487], [-0.03, 5.848, -7.315], [-4.263, 11.799, -7.245], [-4.146, 5.987, -7.237], [-6.303, 7.223, -7.282], [-2.023, 7.327, -7.245], [-4.154, 4.557, -5.193], [-2.077, 8.88, -5.193], [-4.154, 10.478, -5.193], [-6.231, 8.88, -5.193], [0.0, 4.557, -5.193], [-2.077, 2.96, -5.193], [-4.154, 5.92, -3.116], [-2.077, 7.283, -3.116], [-8.308, 5.92, -3.116], [-6.231, 7.283, -3.116], [0.0, 5.92, -3.116], [2.077, 7.283, -3.116], [-4.154, 4.557, -1.038], [-2.077, 8.88, -1.038], [-4.154, 10.478, -1.038], [-6.231, 8.88, -1.038], [0.0, 4.557, -1.038], [-2.077, 2.96, -1.038], [-4.154, 5.92, 1.038], [-2.077, 7.283, 1.038], [-8.308, 5.92, 1.038], [-6.231, 7.283, 1.038], [0.0, 5.92, 1.038], [2.077, 7.283, 1.038], [-4.154, 4.557, 3.116], [-2.077, 8.88, 3.116], [-4.154, 10.478, 3.116], [-6.231, 8.88, 3.116], [0.0, 4.557, 3.116], [-2.077, 2.96, 3.116], [-4.154, 5.92, 5.193], [-2.077, 7.283, 5.193], [-8.308, 5.92, 5.193], [-6.231, 7.283, 5.193], [0.0, 5.92, 5.193], [2.077, 7.283, 5.193], [-4.168, 10.346, 7.122], [-4.151, 4.577, 7.292], [0.016, 4.599, 7.345], [-2.061, 3.027, 7.247], [-2.044, 8.856, 7.269], [-6.276, 8.816, 7.31], [-4.252, 11.717, 9.082], [-0.067, 6.072, 9.352], [2.134, 7.291, 9.336], [-4.051, 5.864, 9.418], [-6.287, 7.107, 9.336], [-2.134, 7.462, 9.473], [-4.498, 10.583, 11.272], [-3.725, 4.308, 11.403], [-6.283, 8.562, 11.494], [-2.08, 9.29, 11.524], [2.518, 7.073, 11.771], [-0.13, 5.692, 12.044], [-3.638, 5.972, 13.236], [-5.708, 7.19, 13.607], [-1.656, 7.547, 13.586], [-0.347, 3.604, 13.714], [-2.995, 2.661, 13.742], [2.503, 4.87, 13.82], [-7.408, 5.573, 14.161], [-0.923, 5.655, 15.549], [-3.788, 4.68, 15.647], [-2.377, 9.493, 15.662], [0.21, 1.729, 15.692], [1.7, 6.686, 15.688], [-5.205, 8.655, 15.752], [-3.08, 2.589, 17.66], [2.347, 4.807, 17.7], [-1.714, 7.563, 17.72], [-4.502, 6.628, 17.811], [-0.373, 3.725, 17.741], [-7.277, 5.638, 17.723], [0.366, 1.71, 19.795], [-1.045, 5.654, 19.841], [-2.418, 9.598, 19.79], [1.73, 6.656, 19.839], [-3.798, 4.623, 19.786], [-5.203, 8.663, 19.78], [-3.113, 2.698, 21.901], [-4.508, 6.66, 21.878], [2.437, 4.653, 21.918], [-1.737, 7.633, 21.882], [-7.269, 5.659, 21.876], [-0.339, 3.675, 21.884], [-2.436, 9.599, 23.949], [0.357, 1.722, 23.963], [-1.027, 5.655, 23.954], [-5.192, 8.617, 24.007], [1.737, 6.638, 23.989], [-3.809, 4.668, 23.946]]}, "structure_relaxed_in_r2scan": {"lattice_angstrom": [[4.154, 5.92, 0.0], [-8.308, 5.92, 0.0], [-1.904, 4.471, 41.092]], "species": ["Sb", "Sb", "Sb", "Sc", "Sc", "Sc", "As", "Sc", "Sb", "As", "Sc", "Sc", "Ga", "Sc", "As", "As", "Ga", "In", "As", "As", "In", "In", "As", "Ga", "Ga", "Ga", "As", "As", "As", "In", "As", "In", "As", "In", "Ga", "As", "Ga", "As", "Ga", "As", "As", "In", "As", "In", "As", "In", "Ga", "As", "Ga", "As", "Ga", "As", "As", "In", "As", "In", "As", "In", "Ga", "As", "Ga", "As", "Ga", "As", "As", "As", "As", "In", "In", "In", "Ga", "Ga", "As", "Ga", "As", "As", "As", "As", "In", "In", "Ga", "In", "Ga", "Ga", "As", "As", "Sc", "Sc", "As", "Sc", "Sb", "Sc", "Sc", "As", "Sb", "Sc", "Sc", "Sb", "Sc", "Sb", "Sb", "Sc", "Sc", "Sc", "Sb", "Sb", "Sb", "Sc", "Sc", "Sc", "Sb", "Sb", "Sb", "Sc", "Sc", "Sc", "Sb", "Sb", "Sb"], "cartesian_positions_angstrom": [[-1.209, 7.093, -15.088], [-6.761, 5.148, -15.053], [0.175, 3.186, -15.072], [-5.359, 10.1, -15.046], [-2.558, 2.116, -15.022], [-4.02, 6.13, -14.966], [2.306, 6.113, -13.164], [-2.008, 8.981, -13.038], [-3.311, 4.054, -12.994], [-4.73, 7.986, -12.933], [-7.567, 7.153, -13.035], [-0.449, 5.218, -12.972], [-3.344, 6.169, -11.449], [2.753, 4.186, -11.503], [-1.159, 7.17, -11.209], [0.233, 3.263, -11.128], [-6.899, 5.118, -11.032], [-6.41, 7.49, -9.872], [-3.879, 4.775, -9.364], [-4.207, 10.177, -9.187], [-1.735, 8.882, -9.298], [-1.258, 3.828, -8.912], [2.071, 7.379, -7.494], [-0.047, 5.817, -7.365], [-4.254, 11.819, -7.24], [-4.165, 5.976, -7.241], [-6.303, 7.23, -7.266], [-2.042, 7.315, -7.225], [-4.154, 4.557, -5.193], [-2.077, 8.88, -5.193], [-4.154, 10.478, -5.193], [-6.231, 8.88, -5.193], [0.0, 4.557, -5.193], [-2.077, 2.96, -5.193], [-4.154, 5.92, -3.116], [-2.077, 7.283, -3.116], [-8.308, 5.92, -3.116], [-6.231, 7.283, -3.116], [0.0, 5.92, -3.116], [2.077, 7.283, -3.116], [-4.154, 4.557, -1.038], [-2.077, 8.88, -1.038], [-4.154, 10.478, -1.038], [-6.231, 8.88, -1.038], [0.0, 4.557, -1.038], [-2.077, 2.96, -1.038], [-4.154, 5.92, 1.038], [-2.077, 7.283, 1.038], [-8.308, 5.92, 1.038], [-6.231, 7.283, 1.038], [0.0, 5.92, 1.038], [2.077, 7.283, 1.038], [-4.154, 4.557, 3.116], [-2.077, 8.88, 3.116], [-4.154, 10.478, 3.116], [-6.231, 8.88, 3.116], [0.0, 4.557, 3.116], [-2.077, 2.96, 3.116], [-4.154, 5.92, 5.193], [-2.077, 7.283, 5.193], [-8.308, 5.92, 5.193], [-6.231, 7.283, 5.193], [0.0, 5.92, 5.193], [2.077, 7.283, 5.193], [-4.174, 10.355, 7.105], [-4.15, 4.589, 7.283], [0.011, 4.606, 7.334], [-2.065, 3.025, 7.256], [-2.05, 8.87, 7.264], [-6.277, 8.824, 7.306], [-4.28, 11.725, 9.077], [-0.06, 6.092, 9.356], [2.121, 7.318, 9.35], [-4.049, 5.879, 9.411], [-6.291, 7.098, 9.293], [-2.143, 7.485, 9.458], [-4.506, 10.558, 11.226], [-3.713, 4.32, 11.387], [-6.225, 8.527, 11.464], [-2.071, 9.294, 11.541], [2.462, 6.97, 11.787], [-0.25, 5.628, 12.026], [-3.628, 5.981, 13.237], [-5.716, 7.171, 13.601], [-1.615, 7.547, 13.591], [-0.306, 3.602, 13.746], [-2.952, 2.669, 13.772], [2.497, 4.838, 13.858], [-7.419, 5.57, 14.149], [-0.923, 5.64, 15.572], [-3.78, 4.683, 15.632], [-2.414, 9.562, 15.713], [0.234, 1.667, 15.737], [1.704, 6.67, 15.705], [-5.205, 8.626, 15.755], [-3.074, 2.611, 17.687], [2.363, 4.766, 17.725], [-1.698, 7.579, 17.728], [-4.477, 6.634, 17.801], [-0.362, 3.711, 17.751], [-7.261, 5.641, 17.794], [0.349, 1.714, 19.811], [-1.047, 5.648, 19.825], [-2.418, 9.585, 19.801], [1.73, 6.646, 19.826], [-3.798, 4.627, 19.789], [-5.204, 8.649, 19.784], [-3.111, 2.692, 21.899], [-4.51, 6.659, 21.877], [2.437, 4.657, 21.918], [-1.73, 7.622, 21.887], [-7.271, 5.661, 21.88], [-0.337, 3.684, 21.896], [-2.434, 9.606, 23.925], [0.347, 1.713, 23.962], [-1.031, 5.658, 23.956], [-5.184, 8.605, 23.984], [1.734, 6.639, 23.99], [-3.812, 4.666, 23.942]]}}], "notes_on_the_results": {"notes": ["in cell 1 the two interfaces together are rich in the semiconductor's anions, as the search could choose among a face's endings and add atoms; a real contact with fewer to draw on could have another barrier", "at electron barriers under 0.17 eV the Fermi level is inside r²SCAN's own conduction band, whose electrons may hold the barrier up", "in 1 of its 2 cells the two crystals have mixed, so the interface isn't abrupt: the barrier there is that of the mixed layer found, and not of the contact's own crystal and face, and the interface energy includes the heat of that reaction, as far as this thin cell and short search let it go", "the search could add or remove atoms at the chemical potentials given, as if from a reservoir, and the interface energy includes what that gained; had the two crystals been their only source, with pure elements left over or the alloy's proportions shifted, the same cells would give 1.04 J/m², or less if those elements reacted in turn", "the calculated gap is 0.2 to 0.4 eV narrower than the measured one"]}, "run_times": ["structure search with the learned potential PET-MAD, 3 runs (70 to 119 atoms): 480 to 756 s each on 16 vCPUs (AMD EPYC).", "r²SCAN relaxation in our DFT code, 2 runs (70 to 119 atoms): 46 to 97 s each on 16 vCPUs (AMD EPYC).", "r²SCAN single point in our DFT code (70 atoms): 271 s on 16 vCPUs (Intel Xeon).", "r²SCAN single point in our DFT code (119 atoms): 151 s on 16 vCPUs (AMD EPYC)."]}